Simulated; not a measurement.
{"formula": "AuRhSe2", "space_group": "R-3m", "property": "large polarons", "method": {"name": "r²SCAN, by Fröhlich's model and Feynman's solution of it, from the band masses, the Born charges and the vibrations at Γ", "program": "dft", "known_error": "In our tests on six simple semiconductors and halides, the electrons' coupling lay within 20% of the value that follows from measurements in five (listed by Devreese, arXiv:cond-mat/0004497) and was half of it in CuCl (whose measured phonon we took from memory), and holes, edges of d or f bands and compounds of Pb, Bi or Po weren't tested."}, "notes": ["Spin–orbit coupling is left out. Where an edge is made of the levels of Au or Se, other than s levels, it can change that carrier's mass severalfold, and the other values change with the mass.", "Masses are in electron masses, at the polar phonons' energy from each band edge, and α is the Fröhlich coupling. The model leaves out short-range forces, which can trap a carrier whatever its α.", "Here k is in the reciprocal vectors of the cell that is given.", "The remaining notes are on the crystal's structure and ground state.", "With spin–orbit coupling a gap in r²SCAN is usually too narrow, so it needn't be nearer the real one than the gap without."], "caution": "Some of these results are doubtful; see the notes after them.", "structure": {"cell": {"a": 3.721, "c": 21.993}, "sites": [["Au", "3a", 0, 0, 0], ["Rh", "3b", 0, 0, 0.5], ["Se", "6c", 0, 0, 0.11]], "relaxed_in": "r²SCAN", "starting_structure": "a calculated one from the Alexandria database"}, "values": {"electron_frohlich_coupling": null, "electron_polaron_binding_meV": null, "electron_polaron_mass_m_e": null, "hole_frohlich_coupling": null, "hole_polaron_binding_meV": null, "hole_polaron_mass_m_e": null, "mean_longitudinal_polar_phonon_meV": null}, "ground_state": {"method": "r²SCAN", "program": "dft", "energy_above_hull_meV_per_atom": 15, "magnetic_order": "none"}, "notes_on_the_results": {"notes": ["A polar vibration is so soft that the coupling depends on small errors in the forces. The lowest polar one lies at 66 cm⁻¹, and its kinetic energy is 57% Au, 22% Rh and 21% Se. Adding (2.5 meV)² to the square of each vibration's energy changes the coupling by more than our limit of 8%.", "ε∞ is 13.79 and ε₀ is 14.6, and 1/ε∞ − 1/ε₀, as a mean over directions, is 0.00417. The longitudinal polar modes that screen most lie between 8 and 21 meV. Of all this, only ε∞ counts as a value.", "Electrons, at a point near k = (0, 0.33, 0.85): the conductivity mass is 0.28, and α uses ⟨√m⟩² = 0.29. Summed over the polar modes, α is 0.09, and with a mean phonon of 10 meV the length √(ħ/2mω) is 37.1 Å. The polaron is bound by 0.84 meV, and its mass is 0.28. None of these numbers for the electrons counts as a value, since they rest on that soft vibration.", "Holes, at a point near k = (0.12, 0, 1.27): the conductivity mass is 0.76, and α uses ⟨√m⟩² = 0.86. Summed over the polar modes, α is 0.15, and with a mean phonon of 10 meV the length √(ħ/2mω) is 21.5 Å. The polaron is bound by 1.5 meV, and its mass is 0.78. By direction and band, the masses run from about 0.40 to 1.7 or more, so one mass stands for them only roughly. At 0.25 Å⁻¹ from this edge the band is still within 0.04 eV of it, where even the heaviest fitted mass would put it 0.13 eV away. So the band is flatter along that way than the model takes it to be, or has another valley there, and these carriers' values are rough. None of these numbers for the holes counts as a value, since they rest on that soft vibration.", "With so narrow a calculated gap, ε∞ and a light band's mass can be far off, and the polarons' values with them.", "The remaining notes are on the crystal's structure and ground state.", "In r²SCAN, a gap as narrow as this crystal's is often half the real one, or less."]}, "run_times": {"this_property": ["r²SCAN DFPT Γ-point phonons, permittivity and Born charges with their ground state (4 atoms, 338 k-points, further k-points of its own for the field's response): 22 s on 16 vCPUs (Intel Xeon).", "r²SCAN single point with band energies, 4 runs (4 atoms, 338 k-points): from 9 s (bands at 1 k-point) to 21 s (bands at 197 k-points) on 4 vCPUs (Intel Xeon), summing to 60 s.", "Together these used 9.9 vCPU-minutes."]}}